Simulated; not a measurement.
{"formula": "GaSb4Te7", "space_group": "P-3m1", "property": "Bader charges", "method": {"name": "r²SCAN+rVV10, with Bader's analysis of the density", "program": "our DFT code", "known_error": "In our tests on over 100 crystals, our DFT code's and VASP's mean charges of an element differed by 0.01 e in the median, and by about 0.3 e at most, in perchlorates, where our DFT code's match a calculation with all the electrons."}, "notes": ["Sites are numbered by element in the order of the structure's list, and are given only where an element's atoms differ by 0.05 e or more.", "A Bader charge is not an oxidation state: in a salt it's usually smaller, and in an alloy it also counts how the atoms share the space.", "Our own script averages the atoms' charges, and gives any maximum of the density on a bond between two like atoms of a non-metal or metalloid to those atoms.", "Electrons between the atoms, as in an electride, count as an atom's unless the density has a maximum there.", "The values leave out spin–orbit coupling."], "values": {"mean_charges_e": {"Ga": 0.53, "Sb": 0.58, "Te": -0.41}, "charges_of_unlike_sites_e": {"Te1": -0.5, "Te2": -0.34, "Te3": -0.34, "Te4": -0.51}, "mean_basin_volumes_Å3": {"Ga": 18.1, "Sb": 25.6, "Te": 36.5}}, "structure": {"cell": {"a": 4.242, "c": 24.132}, "sites": [["Ga", "1a", 0, 0, 0], ["Sb", "2d", "1/3", "2/3", 0.1507], ["Sb", "2d", "1/3", "2/3", 0.4172], ["Te", "1b", 0, 0, 0.5], ["Te", "2c", 0, 0, 0.2224], ["Te", "2d", "1/3", "2/3", 0.6541], ["Te", "2d", "1/3", "2/3", 0.9316]], "relaxed_in": "r²SCAN+rVV10", "starting_structure": "a calculated one from the Alexandria database"}, "ground_state": {"method": "r²SCAN+rVV10", "program": "our DFT code", "energy_above_hull_meV_per_atom": 40, "magnetic_order": "none"}, "run_times": {"this_property": ["Our DFT code, r²SCAN+rVV10 single point with Bader charges (12 atoms, 288 k-points): 16 s on 16 vCPUs (AMD EPYC)."]}}